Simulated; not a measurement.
{"formula": "NaTlCa2F8", "space_group": "Pmmm", "property": "refractive index and optical absorption", "method": {"name": "r²SCAN by independent particles, moved to HSE06's gap, without excitons, local fields, phonons or spin–orbit coupling", "program": "dft", "known_error": "In our tests on 54 crystals with direct gaps over 1.2 eV, it missed the refractive index measured below the gap by 3% on average, while Abbe numbers were about a quarter too high, and absorption near the edge was often only half the measured."}, "notes": ["If p, d or f levels of Tl form a band edge, spin–orbit coupling mixes them, which can brighten a weak or forbidden transition, though not one that parity forbids, and can shrink the spread between polarisations.", "The onsets rest on HSE06's gap, which is too narrow in such halides, and leave out excitons, which lower a real edge and so take back part of that error. In our tests on five, that gap lay from 1.5 eV under the measured edge of absorption to 0.3 above it.", "The remaining notes are on the crystal's structure and ground state.", "The gap of a halide in r²SCAN is typically 25 to 35% too narrow, by our tests."], "structure": {"cell": {"a": 3.899, "b": 5.415, "c": 7.623}, "sites": [["Na", "1a", 0, 0, 0], ["Tl", "1c", 0, 0, 0.5], ["Ca", "2t", 0.5, 0.5, 0.236], ["F", "2o", 0.5, 0.256, 0], ["F", "2p", 0.5, 0.2417, 0.5], ["F", "4u", 0, 0.2512, 0.271]], "relaxed_in": "r²SCAN", "starting_structure": "a calculated one from the Alexandria database"}, "values": {"refractive_index_at_long_wavelengths": 1.53, "electronic_permittivity": 2.33, "refractive_index_at_589_nm": 1.54, "refractive_index_at_589_nm_by_polarisation": {"along a": 1.52, "along b": 1.54, "along c": 1.56}, "birefringence_at_long_wavelengths": 0.033, "birefringence_at_589_nm": 0.035, "abbe_number": 51, "onset_of_direct_absorption_at_1_per_μm_eV": 5.21, "onset_above_band_gap_eV": 0.9, "onset_of_direct_absorption_at_10_per_μm_eV": 6.08, "direct_absorption_at_589_nm_per_μm": 0, "efficiency_of_an_ideal_solar_cell_0.5_μm_thick_by_direct_absorption_percent": 0.0}, "ground_state": {"method": "r²SCAN", "program": "dft", "energy_above_hull_meV_per_atom": 26, "magnetic_order": "none"}, "notes_on_the_results": {"notes": ["Every transition is moved up by 1.36 eV, which makes the least direct gap 4.32 eV, as in HSE06. That is also its band gap, to within 0.02 eV.", "The transition across r²SCAN's least direct gap, at Γ, is weak: its Kane energy 2|p|²/m is 0.03 eV, as a mean over polarisations (0.00 along a, 0.08 along b and 0.00 along c). The first transition at that point whose mean Kane energy is 1 eV or more lies 0.90 eV higher.", "Direct absorption that is under 1 per μm, but can still matter in a thick piece, begins at the least direct gap of 4.32 eV.", "Some polarisation reaches 1 per μm at 5.19 eV, and at 5.49 eV all of them do, a spread of 0.30 eV. By axis, it is first reached at 5.19 eV along a, 5.49 eV along b and 5.22 eV along c.", "Up to 11 eV, the mean ε₂, smoothed by 0.1 eV, has peaks of 1.2 at 6.8 eV and 1.7 at 8.7 eV."]}, "run_times": {"this_property": ["HSE06 single point (12 atoms, 72 k-points): 21 s on 16 vCPUs (Intel Xeon).", "r²SCAN single point with independent-particle optics (12 atoms, 108 k-points, 95 bands, k·p interpolation between the k-points): 83 s on 4 vCPUs (Intel Xeon).", "r²SCAN single point with independent-particle optics (12 atoms, 108 k-points, 1 k-point for the optics, 30 empty bands): 25 s on 4 vCPUs (Intel Xeon).", "Together these used 13 vCPU-minutes."]}}